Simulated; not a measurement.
{"formula": "Rb4YNp3S8", "space_group": "R-3m", "property": "band gap", "method": {"name": "HSE06, without phonons or spin–orbit coupling", "program": "dft", "known_error": "We have no test on such magnets, and in our tests on four magnetic dioxides of actinides HSE06 missed the measured gap by 0.3 eV on average."}, "notes": ["Whether the gap is direct is left open, since the calculated cell is nearly 4 copies of a smaller one, whose bands it folds together.", "HSE06 with spin–orbit coupling isn't set up here for magnets.", "Spin–orbit coupling, which is left out, splits a partly filled f shell, and may change this gap markedly.", "The remaining notes are on the crystal's structure and ground state.", "A partly filled 5f shell has several states in r²SCAN, and a calculation can end in one that is up to 0.1 eV per atom above the lowest, with another gap and another ranking of the magnetic orders.", "The ground state's moments on neptunium are the spins alone, without the orbital moments that spin–orbit coupling brings. The real moments on neptunium, and their order, may be quite different, or they may vanish.", "r²SCAN puts the filled 5f levels of neptunium too high and the empty ones too low, so the real gap may be much wider than r²SCAN's.", "The ground state's two gaps alone don't show whether spin–orbit coupling has inverted the bands.", "r²SCAN+rVV10 can choose the wrong magnetic order, or give one to a crystal that really has none."], "caution": "The crystal's structure or ground state is in some doubt; see the notes after the results.", "values": {"band_gap_eV": 1.48, "gap_type": null, "least_direct_gap_eV": null, "band_gap_with_spin_orbit_eV": null}, "structure": {"cell": {"a": 8.287, "c": 22.776}, "sites": [["Rb", "3a", 0, 0, 0], ["Rb", "9e", 0.5, 0, 0], ["Y", "3b", 0, 0, 0.5], ["Np", "9d", 0.5, 0, 0.5], ["S", "6c", 0, 0, 0.2322], ["S", "18h", 0.1637, 0.8363, 0.5652]], "relaxed_in": "r²SCAN+rVV10", "starting_structure": "a calculated one from the Alexandria database"}, "ground_state": {"method": "r²SCAN+rVV10", "program": "dft", "energy_above_hull_meV_per_atom": 0, "band_gap_eV": 0.58, "band_gap_with_spin_orbit_eV": 0.35, "magnetic_order": "ferromagnetic", "kind_of_order_is_decided_in_this_method": false}, "notes_on_the_results": {"notes": ["The remaining notes are on the crystal's structure and ground state.", "The magnetic order is undecided, since the lowest states are too close to rank with confidence.", "The gap depends on the order: in r²SCAN+rVV10 and on the same k-points, another state, with opposed spins and no net moment, has a gap that is 0.14 eV wider.", "A run with spin–orbit coupling can settle in several states, so it was started both afresh and from the saved density of a run without the coupling. The start from the density gives the values with the coupling, since it ended 17 meV per Np atom below the fresh start, which had a gap of 0.24 eV. These starts can't rule out a still lower state. Each run that read the density was on the DFT code, and its time includes a repeat of the run that saved it."]}, "run_times": {"this_property": ["HSE06 single point with band energies, 2 runs (16 atoms, 16 k-points, bands at 2 k-points, spin-polarised): 1.9 to 5.3 min each on 16 vCPUs (Intel Xeon).", "PBEsol+U single point, 2 runs (16 atoms, 9 k-points, spin-polarised): 24 s to 4.1 min each on 4 vCPUs (Intel Xeon).", "PBEsol+U search for the lowest filling of the orbitals (16 atoms, 9 k-points, spin-polarised, light settings): 3.0 min on 4 vCPUs (Intel Xeon).", "Together these used 2.4 vCPU-hours."]}}